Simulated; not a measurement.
{"formula": "LiCl", "space_group": "Fm-3m", "property": "relaxed structure and ground state", "method": {"name": "r²SCAN", "program": "VASP 6.6.1", "in_general": "The crystal is relaxed with density functional theory in VASP, a plane-wave PAW code, using r²SCAN, a meta-GGA functional, with spin. DFT starts from a learned potential's guess (PET-MAD or PET-OMat) where that lies near the starting structure, and from the starting structure too where the guess goes far. A few collinear magnetic orders are tried wherever a moment survives, and the relaxation keeps the starting symmetry unless such an order lowers it. All this is at 0 K, for perfectly ordered crystals, without zero-point energy, spin–orbit coupling, a Hubbard U or long-range dispersion forces. VASP gives the energies, forces and stresses, and our own optimiser moves the atoms and the cell, with the stress corrected for the finite cutoff."}, "structure": {"cell": {"a": 5.118}, "sites": [["Li", "4a", 0, 0, 0], ["Cl", "4b", 0.5, 0.5, 0.5]], "relaxed_in": "r²SCAN", "starting_structure": "a measured one from the Crystallography Open Database", "before_relaxation": {"space_group": "Fm-3m", "cell": {"a": 5.143}, "sites": [["Li", "4a", 0, 0, 0], ["Cl", "4b", 0.5, 0.5, 0.5]]}}, "values": {"volume_Å3_per_atom": 16.76, "density_g_per_cm3": 2.1, "formation_energy_eV_per_atom": -2.071, "cohesive_energy_eV_per_atom": 3.5, "band_gap_eV": 7.29, "least_direct_gap_eV": 7.29, "magnetic_order": "none"}, "measured": ["Measured at an unlisted temperature: a = 5.143 Å (Physikalische Zeitschrift 24, 209, 1923; COD 1010326). Cells that old were often given in kX units, and so may be 0.2% too short. The relaxed volume is 1.4% smaller."], "notes_on_the_results": {"notes": ["Relaxed LiCl: space group Fm-3m, 2 atoms in the primitive cell, 16.76 Å³ per atom, 2.10 g/cm³", "Neighbours: Li has 6 Cl at 2.56 Å [LiCl₆ octahedron]. Cl has 6 Li at 2.56 Å. The shortest Li–Li distance is 3.62 Å.", "Formation energy: −2.071 eV per atom, from bcc Li (space group Im-3m) and Cl₂ molecules.", "Cohesive energy: 3.50 eV per atom, from free atoms. The elements' own are Li 1.58, Cl 1.28.", "Magnetism: no moments survive from a start with parallel spins.", "Band gap (r²SCAN): 7.29 eV, direct, at Γ."]}, "run_times": {"this_calculation": ["VASP, r²SCAN single point, 2 runs (2 atoms): 12 s (5×5×5 k-mesh, spin-polarised, light settings) and 21 s (8×8×8 k-mesh) on 4 vCPUs (AMD EPYC).", "The learned potential PET-OMat, finite-difference Hessian to precondition DFT's relaxation (2 atoms): 8 s on 4 vCPUs (AMD EPYC).", "VASP, r²SCAN relaxation (2 atoms, 5×5×5 k-mesh, 3 steps): 36 s on 4 vCPUs (AMD EPYC).", "VASP, r²SCAN single point with band energies (2 atoms, 7×7×7 k-mesh, bands at 81 k-points): 30 s on 4 vCPUs (AMD EPYC).", "Together these used 7.1 vCPU-minutes."]}}